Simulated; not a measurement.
{"material": "Pd(001) on PtCoO₂(01−12) (delafossite structure)", "family": "metal films on metallic oxides", "design": {"metal": "Pd(001)", "substrate": "PtCoO2(01-12)"}, "interface": "Pd(001) on PtCoO₂(01−12) (delafossite structure)", "metal_structure": "fcc", "model": "A clean film on a clean face, at 0 K. It is strained to a common cell with at least six of its atoms to a layer, and never to a smaller one or a multiple of that, even where the two lattices match, so it usually meets the face at many different sites. The work of adhesion is the work to part them, or twice the metal's surface energy if that is less. The contact angle follows from it by the Young–Dupré equation.", "method": "r²SCAN+rVV10 with PAW at 450 eV, in the DFT code. The learned potential PET-MAD searched for the face's reconstruction and the film's placing, and DFT relaxed the lowest that it found, with the ceramic's lower half held and the film's outer layers rigid. There is no dipole correction. Each material's crystal and surface energy, and an insulator's band edges, were calculated once beforehand, and aren't among this design's timed runs.", "check_against_measurements": {"summary": "No measurement of wetting was found for these crystals, so the values are unchecked. On insulating oxides and halides, the same method's changes were 0.73 J/m² off, against 0.84 for predicting none.", "properties": {}}, "known_limit": "There is no Hubbard U, and no spin unless the metal is a magnet, so the oxide's metal ions at the cut face may be poorly described.", "work_of_adhesion_J_per_m2": 2.36, "work_to_part_J_per_m2": 2.36, "work_to_part_before_sides_relax_J_per_m2": 2.54, "work_to_part_by_PET_MAD_J_per_m2": 1.86, "given_back_as_sides_relax_J_per_m2": {"film": 0.08, "ceramic": 0.1}, "contact_angle_degrees": 83, "metal_surface_energy_J_per_m2": 2.1, "ceramic_surface_energy_mean_of_both_faces_J_per_m2": 1.89, "first_layer_above_highest_ceramic_atom_angstrom": 1.83, "first_layer_to_nearest_ceramic_atom": {"Pd–O": {"least_angstrom": 2.11, "mean_angstrom": 2.55, "film_atoms": 9, "film_atoms_near_the_least": 4, "near_means_within_angstrom": 0.35}, "Pd–Co": {"least_angstrom": 2.45, "mean_angstrom": 2.96, "film_atoms": 9, "film_atoms_near_the_least": 4, "near_means_within_angstrom": 0.35}, "Pd–Pt": {"least_angstrom": 2.7, "mean_angstrom": 3.13, "film_atoms": 9, "film_atoms_near_the_least": 6, "near_means_within_angstrom": 0.35}}, "in_the_top_angstrom_of_a_cell_of_the_bare_face": "1 O, 1 Co and 1 Pt", "area_angstrom2": 69.0, "film_principal_strains": [0.0518, -0.0368], "angle_as_laid_between_film_shortest_in_plane_bond_and_face_shortest_repeat_degrees": 47.5, "k_mesh": [3, 3, 1], "crystals": ["PtCoO₂ is indexed in R-3m, with a = 2.811 Å, c = 17.763 Å, as DFT relaxed it. It started from the Materials Project's entry mp-19210, which PET-MAD relaxed first."], "structure_relaxed_by_PET_MAD": {"cell_angstrom": [[5.623, 6.14, 0.0], [-5.623, 6.14, 0.0], [0.0, 0.0, 26.793]], "elements": ["O", "O", "O", "O", "Co", "Co", "Co", "Co", "Pt", "Pt", "Pt", "Pt", "O", "O", "O", "O", "O", "O", "O", "O", "Co", "Co", "Co", "Co", "Pt", "Pt", "Pt", "Pt", "O", "O", "O", "O", "O", "O", "O", "O", "Co", "Co", "Co", "Co", "Pt", "Pt", "Pt", "Pt", "O", "O", "O", "O", "O", "O", "O", "O", "Co", "Co", "Co", "Co", "Pt", "Pt", "Pt", "Pt", "O", "O", "O", "O", "Pd", "Pd", "Pd", "Pd", "Pd", "Pd", "Pd", "Pd", "Pd", "Pd", "Pd", "Pd", "Pd", "Pd", "Pd", "Pd", "Pd", "Pd", "Pd", "Pd", "Pd", "Pd", "Pd", "Pd", "Pd", "Pd", "Pd", "Pd", "Pd", "Pd", "Pd", "Pd", "Pd", "Pd", "Pd", "Pd"], "positions_angstrom": [[2.811, 3.188, 5.5], [-0.001, 3.188, 5.5], [-0.001, 9.327, 5.5], [-2.812, 3.188, 5.5], [-1.407, 10.397, 6.016], [1.405, 4.258, 6.016], [1.405, 10.397, 6.016], [-1.407, 4.258, 6.016], [-2.812, 7.451, 6.072], [-0.001, 1.312, 6.072], [-0.001, 7.451, 6.072], [2.811, 7.451, 6.072], [2.811, 5.479, 6.495], [-0.001, 5.479, 6.495], [-0.001, 11.619, 6.495], [-2.812, 5.479, 6.495], [-1.406, 9.992, 7.828], [1.406, 3.852, 7.828], [1.406, 9.992, 7.828], [-1.406, 3.852, 7.828], [2.811, 5.004, 8.325], [-0.0, 5.004, 8.325], [-0.0, 11.143, 8.325], [-2.811, 5.004, 8.325], [-1.405, 8.072, 8.358], [1.406, 1.933, 8.358], [1.406, 8.072, 8.358], [-1.405, 1.933, 8.358], [-1.406, 6.148, 8.867], [-4.217, 6.148, 8.867], [1.406, 6.148, 8.867], [4.217, 6.148, 8.867], [2.815, 4.502, 10.158], [0.0, 4.508, 10.155], [0.0, 10.636, 10.159], [-2.814, 4.501, 10.158], [4.222, 5.636, 10.699], [1.41, 5.644, 10.694], [-4.223, 5.635, 10.699], [-1.411, 5.642, 10.694], [-2.809, 8.707, 10.671], [-0.001, 2.571, 10.658], [-0.0, 8.703, 10.683], [2.809, 8.706, 10.673], [-2.821, 6.779, 11.225], [0.0, 0.642, 11.216], [-0.001, 6.779, 11.234], [2.821, 6.78, 11.229], [4.239, 5.13, 12.544], [1.419, 5.134, 12.514], [-4.238, 5.129, 12.545], [-1.422, 5.133, 12.517], [-2.824, 6.29, 13.073], [0.0, 0.189, 13.083], [-0.001, 6.254, 13.071], [2.825, 6.284, 13.077], [-1.408, 9.323, 13.029], [1.405, 3.205, 12.966], [1.402, 9.322, 13.033], [-1.408, 3.201, 12.973], [-1.41, 7.386, 13.547], [-4.213, 7.441, 13.554], [1.407, 7.384, 13.54], [4.211, 7.436, 13.567], [1.819, 14.61, 15.488], [3.844, 12.657, 15.452], [-0.029, 16.664, 15.148], [-0.063, 12.46, 15.537], [1.992, 10.672, 15.307], [-1.916, 14.65, 15.498], [3.523, 16.802, 15.284], [5.579, 15.012, 15.428], [1.691, 18.815, 15.45], [1.744, 16.749, 17.321], [3.696, 14.755, 17.392], [5.578, 12.703, 17.448], [-0.047, 14.666, 17.422], [1.887, 12.618, 17.396], [3.787, 10.616, 17.327], [-1.994, 12.623, 17.398], [-0.056, 10.624, 17.423], [1.826, 8.622, 17.397], [1.824, 14.712, 19.347], [3.698, 12.665, 19.347], [-0.05, 16.758, 19.347], [-0.05, 12.665, 19.347], [1.824, 10.618, 19.347], [-1.924, 14.712, 19.347], [3.698, 16.758, 19.347], [5.573, 14.712, 19.347], [1.824, 18.805, 19.347], [1.824, 16.758, 21.293], [3.698, 14.712, 21.293], [5.573, 12.665, 21.293], [-0.05, 14.712, 21.293], [1.824, 12.665, 21.293], [3.698, 10.618, 21.293], [-1.924, 12.665, 21.293], [-0.05, 10.618, 21.293], [1.824, 8.572, 21.293]]}, "structure_relaxed_by_DFT": {"cell_angstrom": [[5.623, 6.14, 0.0], [-5.623, 6.14, 0.0], [0.0, 0.0, 26.793]], "elements": ["O", "O", "O", "O", "Co", "Co", "Co", "Co", "Pt", "Pt", "Pt", "Pt", "O", "O", "O", "O", "O", "O", "O", "O", "Co", "Co", "Co", "Co", "Pt", "Pt", "Pt", "Pt", "O", "O", "O", "O", "O", "O", "O", "O", "Co", "Co", "Co", "Co", "Pt", "Pt", "Pt", "Pt", "O", "O", "O", "O", "O", "O", "O", "O", "Co", "Co", "Co", "Co", "Pt", "Pt", "Pt", "Pt", "O", "O", "O", "O", "Pd", "Pd", "Pd", "Pd", "Pd", "Pd", "Pd", "Pd", "Pd", "Pd", "Pd", "Pd", "Pd", "Pd", "Pd", "Pd", "Pd", "Pd", "Pd", "Pd", "Pd", "Pd", "Pd", "Pd", "Pd", "Pd", "Pd", "Pd", "Pd", "Pd", "Pd", "Pd", "Pd", "Pd", "Pd", "Pd"], "positions_angstrom": [[2.811, 3.188, 5.5], [-0.001, 3.188, 5.5], [-0.001, 9.327, 5.5], [-2.812, 3.188, 5.5], [-1.407, 10.397, 6.016], [1.405, 4.258, 6.016], [1.405, 10.397, 6.016], [-1.407, 4.258, 6.016], [-2.812, 7.451, 6.072], [-0.001, 1.312, 6.072], [-0.001, 7.451, 6.072], [2.811, 7.451, 6.072], [2.811, 5.479, 6.495], [-0.001, 5.479, 6.495], [-0.001, 11.619, 6.495], [-2.812, 5.479, 6.495], [-1.406, 9.992, 7.828], [1.406, 3.852, 7.828], [1.406, 9.992, 7.828], [-1.406, 3.852, 7.828], [2.811, 5.004, 8.325], [0.0, 5.004, 8.325], [0.0, 11.143, 8.325], [-2.811, 5.004, 8.325], [-1.405, 8.072, 8.358], [1.406, 1.933, 8.358], [1.406, 8.072, 8.358], [-1.405, 1.933, 8.358], [-1.406, 6.148, 8.867], [-4.217, 6.148, 8.867], [1.406, 6.148, 8.867], [4.217, 6.148, 8.867], [2.814, 4.5, 10.164], [-0.0, 4.505, 10.162], [-0.0, 10.635, 10.165], [-2.814, 4.499, 10.164], [4.221, 5.643, 10.701], [1.409, 5.65, 10.7], [-4.221, 5.642, 10.701], [-1.41, 5.65, 10.699], [-2.807, 8.712, 10.682], [-0.0, 2.577, 10.668], [0.0, 8.71, 10.7], [2.806, 8.711, 10.685], [-2.819, 6.792, 11.213], [0.0, 0.654, 11.202], [-0.001, 6.793, 11.23], [2.818, 6.792, 11.217], [4.232, 5.143, 12.522], [1.418, 5.153, 12.502], [-4.232, 5.142, 12.521], [-1.42, 5.152, 12.502], [-2.825, 6.299, 13.067], [0.001, 0.192, 13.069], [-0.001, 6.27, 13.075], [2.824, 6.296, 13.072], [-1.405, 9.332, 13.016], [1.405, 3.211, 12.944], [1.404, 9.331, 13.02], [-1.404, 3.208, 12.947], [-1.416, 7.401, 13.565], [-4.215, 7.458, 13.55], [1.413, 7.4, 13.564], [4.216, 7.454, 13.558], [1.833, 14.649, 15.473], [3.794, 12.638, 15.442], [-0.034, 16.709, 15.167], [-0.059, 12.526, 15.513], [1.9, 10.66, 15.322], [-1.931, 14.68, 15.472], [3.616, 16.784, 15.304], [5.582, 14.881, 15.437], [1.751, 18.788, 15.443], [1.79, 16.734, 17.3], [3.708, 14.73, 17.366], [5.581, 12.642, 17.388], [-0.049, 14.696, 17.372], [1.866, 12.619, 17.362], [3.744, 10.603, 17.305], [-1.966, 12.621, 17.363], [-0.05, 10.608, 17.371], [1.822, 8.596, 17.37], [1.827, 14.697, 19.272], [3.701, 12.651, 19.272], [-0.047, 16.744, 19.272], [-0.047, 12.651, 19.272], [1.827, 10.604, 19.272], [-1.922, 14.697, 19.272], [3.701, 16.744, 19.272], [5.575, 14.697, 19.272], [1.827, 18.79, 19.272], [1.827, 16.744, 21.218], [3.701, 14.697, 21.218], [5.575, 12.651, 21.218], [-0.047, 14.697, 21.218], [1.827, 12.651, 21.218], [3.701, 10.604, 21.218], [-1.922, 12.651, 21.218], [-0.047, 10.604, 21.218], [1.827, 8.558, 21.218]]}, "run_times": ["search of a film's placings with PET-MAD (100 atoms): 69 s on 16 vCPUs (AMD EPYC).", "r²SCAN+rVV10 relaxation of a slab, 5 runs (36 to 100 atoms): 50 to 316 s each on 16 vCPUs (AMD EPYC, Intel Xeon)."]}